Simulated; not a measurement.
{"formula": "Ti2Nb3Zn2", "space_group": "C2/m", "property": "plasma frequency and Fermi velocity", "method": {"name": "r²SCAN", "program": "The DFT code and BoltzTraP2 26.3.1", "known_error": "In our tests on 28 metals, its plasma frequencies missed the measured ones by 13% in the median and were mostly too high, most of all in the magnets Fe and FeSn, at 1.7 and 2.6 times the measured."}, "notes": ["BoltzTraP2 interpolated the bands from 3393 irreducible k-points. The sums over the Fermi surface are at 300 K, without spin–orbit coupling. The plasma frequency is Drude's, unscreened. All electrons are taken to have one mean free path λ, which isn't calculated. Correlations that make electrons heavier are left out.", "These are the figures of the magnetic order that is given, and can change much with that order.", "The remaining notes are on the crystal's structure and ground state.", "r²SCAN can give a metal moments that are too large, or that the real one lacks, and can choose the wrong order."], "caution": "The crystal's structure or ground state is in some doubt; see the notes after the results.", "values": {"plasma_frequency_eV": 3.53, "rms_fermi_velocity_1e5_m_per_s": 2.99, "resistivity_times_mean_free_path_1e-16_ohm_m2": 13.2, "lowest_plasma_frequency_eV": 2.95, "highest_plasma_frequency_eV": 4.26, "resistivity_times_mean_free_path_along_best_axis_1e-16_ohm_m2": 9.61, "resistivity_times_mean_free_path_along_worst_axis_1e-16_ohm_m2": 18.2, "spin_polarisation_of_current_percent": -5}, "structure": {"cell": {"a": 18.488, "b": 4.462, "c": 2.828, "beta": 89.37}, "sites": [["Ti", "4i", 0.1539, 0, 0.5559], ["Nb", "2a", 0, 0, 0], ["Nb", "4i", 0.4257, 0, 0.7], ["Zn", "4i", 0.2871, 0, 0.0259]], "relaxed_in": "r²SCAN", "starting_structure": "a calculated one from the Alexandria database"}, "ground_state": {"method": "r²SCAN", "program": "dft", "energy_above_hull_meV_per_atom": 70, "magnetic_order": "ferromagnetic", "kind_of_order_is_decided_in_this_method": false}, "notes_on_the_results": {"notes": ["The plasma frequency is 4.26 eV at 5° from the normal to the ab plane, 3.25 along b and 2.95 at 5° from a, with a root mean square of 3.53.", "The resistivity times λ is 9.61 × 10⁻¹⁶ Ω m² at 5° from the normal to the ab plane, 14.7 along b and 18.2 at 5° from a, with a harmonic mean of 13.2.", "The mean plasma frequency is 2.43 eV for the majority spin and 2.56 eV for the minority spin, which add in squares. In these sums the two spins have 0.42 and 0.47 states per eV and atom, with root-mean-square velocities of 2.99 and 2.99 × 10⁵ m/s. With one relaxation time, the current's spin polarisation is 5%, in favour of the minority spin.", "The remaining notes are on the crystal's structure and ground state.", "The magnetic order is undecided, since the lowest states are too close to rank with confidence."]}, "run_times": {"this_property": ["r²SCAN single point with band energies, 11 runs (7 atoms, 768 k-points, spin-polarised): from 20 s (bands at 173 k-points) to 30 s (bands at 848 k-points) on 16 vCPUs (AMD EPYC), summing to 4.6 min.", "BoltzTraP2, band interpolation and Boltzmann transport, 3 runs (7 atoms): from 7 s (11 bands, 173 irreducible k-points) to 14 s (12 bands, 1,243 irreducible k-points) on 4 vCPUs (AMD EPYC), summing to 28 s.", "BoltzTraP2, band interpolation and Boltzmann transport (7 atoms, 12 bands, 3,393 irreducible k-points): 62 s on 32 vCPUs (AMD EPYC).", "Together these used 1.8 vCPU-hours."]}}